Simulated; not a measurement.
{"formula": "C16H18O6", "space_group": "P-1", "property": "relaxed structure and formation energy", "method": {"name": "r²SCAN+rVV10", "program": "dft", "known_error": "On molecular and organic crystals with hydrogen in our tests, none with a Hubbard U, it put 14 formation energies 0.1 eV per atom below their measured enthalpies, and made volumes 5% too small, on average. Its competing phases and elements may have used any of our builds. Put on one zero, their energies agreed within 0.13 meV per atom in nine of ten, but about one magnetic run in fifty ended in another state."}, "notes": ["The hull is built from a list of measured and predicted phases of these elements, in the same method. Most of those were relaxed by a learned potential and then loosely by DFT, which in a few left the potential's cell as it was.", "The formation energy leaves out zero-point energy, which matters with so much hydrogen.", "The cohesive energy is relative to free atoms, and not to free molecules.", "An organic compound can lie far above the hull and still keep, since its bonds change only over high barriers.", "The groups are judged by their atoms' distances, and leave out bonds to metals.", "A label such as C1 counts that element's sites, in the structure's order.", "The formation energy is relative to graphite, H₂ molecules and O₂ molecules.", "Our list of phases has no other structure of this formula, so none was compared.", "In a crystal of molecules, the gap in r²SCAN+rVV10 was typically 35 to 45% narrower than by G₀W₀ in our tests."], "values": {"formation_energy_eV_per_atom": -0.35, "energy_above_hull_meV_per_atom": 178, "cohesive_energy_eV_per_atom": 4.91, "band_gap_eV": 2.42, "gap_is_direct": false, "least_direct_gap_eV": 2.6, "density_g_per_cm3": 1.48, "volume_Å3_per_atom": 8.58, "magnetic_order": "none", "covalent_groups_of_non_metals_per_formula_unit": {"C16H18O6": 1}, "dimensions_of_bonding": 0, "is_polar": false, "nearest_neighbours_Å": {"H–O": 1.0, "C–H": 1.08, "C–O": 1.24, "C–C": 1.37}, "neighbours": {"C1, C6 and C8": "1 H at 1.08 Å and 2 C at 1.37 to 1.43 Å (C–C–C 120 to 121°)", "C2": "1 O at 1.33 Å and 2 C at 1.37 and 1.47 Å", "C3": "2 O at 1.24 and 1.34 Å and 1 C at 1.43 Å", "C4": "3 H at 1.09 Å and 1 C at 1.51 Å", "C5": "3 C (2 at 1.40 and 1 at 1.47 Å)", "C7": "2 H at 1.09 Å (110° apart), 1 O at 1.45 Å and 1 C at 1.51 Å (O–C–C 110°)", "H1": "1 O at 1.00 Å, facing 1 O at 1.63 Å (O–H···O 150°)", "H2, H3, H4, H5, H6, H7, H8 and H9": "1 C at 1.08 to 1.09 Å", "O1": "1 H at 1.00 Å and 1 C at 1.33 Å", "O2": "1 C at 1.24 Å", "O3": "2 C at 1.34 and 1.45 Å (117° apart)"}, "lowest_mixture_of_other_formulas": [{"formula": "H2O", "space_group": "R-3", "share_of_atoms": 0.45, "formation_energy_eV_per_atom": -1.067, "structure_is_from": "the Materials Project"}, {"formula": "C", "share_of_atoms": 0.362}, {"formula": "CH4", "space_group": "I-43m", "share_of_atoms": 0.188, "formation_energy_eV_per_atom": -0.258, "structure_is_from": "the Materials Project"}], "energy_above_that_mixture_meV_per_atom": 178}, "measured": ["Measured at 299 K: a = 5.018 Å, b = 5.700 Å, c = 13.510 Å, α = 102.18°, β = 94.32° and γ = 90.08° (Acta Crystallographica E, 2007; COD 2212506). The relaxed volume is 8.9% smaller. In the measured cell, the relaxed fractional coordinates put every atom but H within 0.25 Å of its measured place, and every H within 0.39 Å. A measured place of H is often rough, above all where it was found with X-rays, which hardly see H and put it too near the atom that it is bonded to.", "Measured: volume 9.42 Å³/atom (299 K, diffraction)."], "structure": {"cell": {"a": 4.741, "b": 5.569, "c": 13.343, "alpha": 102.32, "beta": 93.86, "gamma": 91.8}, "sites": [["C", "2i", -0.0138, 0.3373, 0.1839], ["C", "2i", 0.121, 0.1212, 0.1602], ["C", "2i", 0.2044, 0.6266, 0.7356], ["C", "2i", 0.3162, 0.2564, 0.5361], ["C", "2i", 0.3159, 0.0628, 0.0787], ["C", "2i", 0.3413, 0.2067, 0.0055], ["C", "2i", 0.4982, 0.3478, 0.635], ["C", "2i", 0.4774, 0.8544, 0.072], ["H", "2i", 0.0611, -0.0016, 0.7386], ["H", "2i", 0.0252, 0.4867, 0.1461], ["H", "2i", 0.1715, 0.396, 0.5219], ["H", "2i", 0.1933, 0.0903, 0.5402], ["H", "2i", 0.2136, 0.3652, 0.0073], ["H", "2i", 0.4486, 0.2135, 0.4713], ["H", "2i", 0.3693, 0.7943, 0.3456], ["H", "2i", 0.3706, 0.4894, 0.367], ["H", "2i", 0.4666, 0.7452, 0.1298], ["O", "2i", 0.0809, 0.9423, 0.2105], ["O", "2i", 0.2585, 0.7807, 0.6839], ["O", "2i", 0.3215, 0.4072, 0.7208]], "relaxed_in": "r²SCAN+rVV10", "before_relaxation": {"source": "a measured one from the Crystallography Open Database", "space_group": "P-1", "cell": {"a": 5.018, "b": 5.7, "c": 13.51, "alpha": 102.18, "beta": 94.32, "gamma": 90.08}, "sites": [["C", "2i", 0.0092, 0.3227, 0.1831], ["C", "2i", 0.1366, 0.1134, 0.1583], ["C", "2i", 0.1707, 0.6375, 0.7367], ["C", "2i", 0.2924, 0.2621, 0.5432], ["C", "2i", 0.3238, 0.0574, 0.0769], ["C", "2i", 0.3413, 0.1992, 0.0055], ["C", "2i", 0.452, 0.3541, 0.6395], ["C", "2i", 0.4849, 0.857, 0.0702], ["H", "2i", 0.012, 0.025, 0.7554], ["H", "2i", 0.0374, 0.4435, 0.1481], ["H", "2i", 0.1724, 0.3837, 0.5288], ["H", "2i", 0.1914, 0.1228, 0.5486], ["H", "2i", 0.2346, 0.3335, 0.0088], ["H", "2i", 0.4092, 0.2197, 0.4894], ["H", "2i", 0.425, 0.7679, 0.3463], ["H", "2i", 0.4439, 0.5065, 0.3662], ["H", "2i", 0.4755, 0.7599, 0.1172], ["O", "2i", 0.1038, 0.9317, 0.2048], ["O", "2i", 0.2226, 0.7849, 0.6868], ["O", "2i", 0.2792, 0.4197, 0.7225]]}}, "notes_on_the_results": {"notes": ["DFT reaches this structure both by itself and after a learned potential has taken the relaxation's first steps. No distortion of lower symmetry was looked for, except any that an order of spins or orbitals brings, so the crystal may be unstable against one.", "Its volume ends 9% smaller than in the measured structure from which it began. The calculation leaves out thermal and zero-point expansion.", "The strongest bonds, judged by their lengths, form separate C₁₆H₁₈O₆ groups, and the shortest contact between those is H–H at 2.15 Å. Between atoms other than H it is O–O at 3.01 Å.", "No moments survive from a start with parallel spins.", "The band gap is indirect, from the zone-boundary point k = (0.5, 0, 0) to the zone-boundary point k = (0, 0.5, −0.5). The least direct gap lies at the zone-boundary point k = (0.5, −0.5, 0). Here k is in the reciprocal axes of the conventional cell."]}, "run_times": {"relaxation_and_ground_state": ["The learned potential PET-MAD, first guess at the structure, which DFT may not use (40 atoms): 33 s on 4 vCPUs (AMD EPYC).", "r²SCAN+rVV10 single point, 2 runs (40 atoms, 32 k-points, spin-polarised): 9 to 13 s each on 16 vCPUs (AMD EPYC).", "r²SCAN+rVV10 relaxation, 5 runs (40 atoms): from 4 s (32 k-points, 2 steps) to 26 s (32 k-points, 16 steps) on 16 vCPUs (AMD EPYC), summing to 65 s.", "r²SCAN+rVV10 single point with band energies, 2 runs (40 atoms, 32 k-points): 8 s (bands at 51 k-points) and 12 s (bands at 141 k-points) on 16 vCPUs (AMD EPYC).", "Together these used 31 vCPU-minutes."]}}